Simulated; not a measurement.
{"formula": "ScMgCo4", "space_group": "F-43m", "property": "surface energy and work function", "of": {"face": "(1 1 1)", "terminations": ["half a plane of Co, with Sc at 0.49 Å beneath it as cut", "half a plane of Co, with Mg at 0.50 Å beneath it as cut"]}, "method": {"name": "r²SCAN on a slab", "program": "dft", "known_error": "In our r²SCAN tests on four faces of Fe and Ni, work functions were 0.25 to 1.0 eV too low, and Fe's mean surface energy matched measurement; other magnets' are untested."}, "notes": ["The slab was started in the crystal's magnetic order, and no other was tried at the face.", "The surface stress is rough: in our test on one face of a metal, it went from 0.8 to 1.9 N/m with the mesh and the thickness.", "The moments are sizes, for each element's outermost atoms, however deep those lie. Each is within a sphere whose radius is about 0.4 of its atom's shortest bond, so a change in that bond at the face changes the value by that alone.", "The cut leaves half of one plane on each side, and a face that ends in a whole plane can have very different values.", "The cut breaks 22.1 Mg–Co (2.84 Å), 22.1 Sc–Co (2.84 Å), 14.7 Co–Co (2.42 to 2.43 Å) and 14.7 Sc–Mg (2.97 Å) bonds per nm², for the two new faces together.", "The slab's two sides differ, so its energy and stress are their means, and any pair of numbers is in the order of the terminations.", "The slab is bare and stoichiometric. A learned potential (PET-OMat) chose its cut and starting positions, from which r²SCAN relaxed it, with its middle held. A reconstruction may have been missed, and no other thickness was tried.", "The remaining notes are on the crystal's structure and ground state.", "r²SCAN can give a metal moments that are too large, or that the real one lacks, and can choose the wrong order."], "structure": {"cell": {"a": 6.86}, "sites": [["Sc", "4a", 0, 0, 0], ["Mg", "4c", 0.25, 0.25, 0.25], ["Co", "16e", 0.6252, 0.6252, 0.6252]], "relaxed_in": "r²SCAN", "starting_structure": "a calculated one from the Open Quantum Materials Database", "slab": {"atoms": 36, "thickness_A": 11.9, "surface_cell": {"a": 4.85, "b": 8.4, "gamma": 90.0}}}, "values": {"mean_surface_energy_J_per_m2": 1.95, "work_function_eV": [3.03, 3.35], "mean_tensile_surface_stress_averaged_over_directions_N_per_m": 2.2, "outer_atoms_move_out_from_slab_middle_A": [{"Co": -0.18}, {"Co": -0.2}], "moment_within_spheres_of_topmost_atoms_μB": [{"Co": 1.98, "Sc": 0.44}, {"Co": 2.01, "Sc": 0.41}], "their_moment_within_spheres_in_the_crystal_μB": [{"Co": 1.75, "Sc": 0.42}, {"Co": 1.75, "Sc": 0.42}]}, "ground_state": {"method": "r²SCAN", "program": "dft", "energy_above_hull_meV_per_atom": 0, "magnetic_order": "ferromagnetic"}, "notes_on_the_results": {"notes": ["Another cut of this face gives 1.97 J/m², as the mean of its two sides."]}, "run_times": {"this_property": ["The learned potential PET-OMat, first guess at the structure, which DFT may not use (6 atoms): 12 s on 4 vCPUs (AMD EPYC).", "The learned potential PET-OMat, screening and relaxations of candidate slabs, 3 runs (at most 96 atoms): from 42 s (1 face) to 1.8 min (7 faces) on 16 vCPUs, summing to 3.2 min.", "r²SCAN relaxation in a fixed cell, 6 runs (spin-polarised, cell with vacuum): from 28 s (18 atoms, 64 k-points, 4 steps) to 5.4 min (36 atoms, 40 k-points, 5 steps) on 16 vCPUs, summing to 15 min.", "r²SCAN single point, 8 runs (spin-polarised): from 31 s (18 atoms, 144 k-points, cell with vacuum) to 6.5 min (36 atoms, 84 k-points, cell with vacuum) on 16 vCPUs, summing to 29 min.", "r²SCAN single point, 3 runs (6 atoms, spin-polarised): from 4.0 min (2,448 k-points) to 7.6 min (2,592 k-points) on 4 vCPUs (Intel Xeon), summing to 16 min.", "Together these used 14 vCPU-hours.", "These runs were for 6 cuts of its faces together."]}}